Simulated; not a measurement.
{"formula": "CaMg2FeH8", "space_group": "P-3m1", "property": "band gap under pressure", "method": {"name": "r²SCAN, from cells of slightly less and more volume with the shape and atoms relaxed, at 0 K", "program": "dft", "known_error": "In our tests of r²SCAN on nine mostly stiff crystals without moments, the gap's dE/d ln V was on average 1.0 eV from the measured one and its dE/dP 7 meV per GPa, though a soft crystal's error per GPa can be many times that."}, "notes": ["The remaining notes are on the crystal's structure and ground state.", "The gap in r²SCAN is typically 20 to 30% too narrow, by our tests."], "structure": {"cell": {"a": 4.429, "c": 6.167}, "sites": [["Ca", "1a", 0, 0, 0], ["Mg", "2d", "1/3", "2/3", 0.3695], ["Fe", "1b", 0, 0, 0.5], ["H", "2d", "1/3", "2/3", 0.0646], ["H", "6i", 0.1618, 0.8382, 0.6517]], "relaxed_in": "r²SCAN", "starting_structure": "a calculated one, made by putting other elements into a structure from the Materials Project or the Crystallography Open Database and relaxing it with the learned potential PET-OMat"}, "values": {"gap_slope_with_pressure_meV_per_GPa": 20.8, "gap_slope_with_log_volume_eV": -1.23, "least_direct_gap_slope_with_log_volume_eV": -1.44, "hydrostatic_bulk_modulus_GPa": 59.2}, "ground_state": {"method": "r²SCAN", "program": "dft", "energy_above_hull_meV_per_atom": 6, "band_gap_eV": 2.47, "magnetic_order": "none"}, "notes_on_the_results": {"notes": ["With 2% less and more volume (steps of 0.02 in ln V), and the shape and atoms relaxed, the pressure changes by +1.23 and −1.13 GPa, which is a bulk modulus of 59.2 GPa. Each 1% of volume changes a by 0.29% and c by 0.41%.", "The r²SCAN gap changes by +25 meV when squeezed and by −25 meV when stretched, so dE/d ln V is −1.23 eV and dE/dP is 20.8 meV per GPa.", "The least direct gap changes by +29 meV when squeezed and by −28 meV when stretched, so its dE/d ln V is −1.44 eV and its dE/dP is 24.4 meV per GPa."]}, "run_times": {"this_property": ["r²SCAN relaxation in a fixed cell, 5 runs (12 atoms, 450 k-points): from 3 s (2 steps) to 6 s (4 steps) on 16 vCPUs, summing to 22 s.", "r²SCAN single point with band energies, 3 runs (12 atoms, 100 k-points, bands at 48 k-points): 4 to 5 s each on 4 vCPUs (AMD EPYC), summing to 13 s.", "Together these used 6.7 vCPU-minutes."]}}